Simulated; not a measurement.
{"formula": "HfZrCO", "space_group": "R3m", "property": "optical response and colour of a metal", "method": {"name": "r²SCAN", "program": "dft", "known_error": "In our tests on 21 metals, its reflectance near 633 nm missed the measured one by 4 percentage points in the median, but by 19 to 28 in copper, TiN and AuAl₂, and in an earlier test by 38 in VN."}, "notes": ["The spectrum is that of independent particles, without local fields or spin–orbit coupling. The free electrons' damping isn't calculated, but taken as 0.1 eV. The transitions between bands are smeared by 0.1 eV, and their lifetimes, which would smooth peaks and dips, are left out.", "A reflectance is a flat surface's at normal incidence, and the colour is that of its mirror reflection in daylight. They and ε are means over polarisations. The film is free-standing and has that mean ε, and the sunlight is AM1.5G. The sphere is far smaller than the wavelength, and a value for a range is a mean over photon energy.", "The lowest plasmon is taken as the first energy at which ε₁ rises through zero with an ε₂ under 2, or under 5 if that zero is sharp. The strongest peak of energy loss can lie far higher. Over 8 eV ε₁ often grazes zero, so the plasmon can be many eV wide, and another zero could have counted. Its energy hasn't been tested against measurement."], "structure": {"cell": {"a": 3.26, "c": 16.213}, "sites": [["Hf", "3a", 0, 0, 0], ["Zr", "3a", 0, 0, 0.4855], ["C", "3a", 0, 0, 0.7398], ["O", "3a", 0, 0, 0.2456]], "relaxed_in": "r²SCAN", "starting_structure": "a calculated one, made by putting other elements into a structure from the Materials Project or the Crystallography Open Database and relaxing it with the learned potential PET-OMat"}, "values": {"unscreened_plasma_energy_of_free_electrons_eV": 5.73, "least_unscreened_plasma_energy_over_polarisations_eV": 3.37, "polarisation_of_plasmon_and_onset": "across c", "lowest_plasmon_eV": 16.95, "interband_onset_eV": null, "reflectance_percent": {"450 nm": 48, "550 nm": 63, "633 nm": 70, "650 nm": 71}, "permittivity_at_633_nm": {"ε1": -2.0, "ε2": 9.1}, "interband_ε2": {"0.5 eV": 96, "0.75 eV": 30, "1 eV": 9.6, "1.25 eV": 4.9, "1.5 eV": 4.6, "2 eV": 9.0, "3 eV": 4.9, "5 eV": 5.1}, "plasmonic_quality_−ε1/ε2_at_633_nm": 0.22, "colour_CIELAB": {"L*": 84, "a*": 0, "b*": 15, "C*": 15}, "sunlight_absorbed_by_an_opaque_piece_percent": 33, "daylight_through_a_10_nm_film_percent": 42, "width_of_hyperbolic_range_eV": 0.73, "absorption_of_a_small_sphere_in_water_um2_per_um3": {"400 to 700 nm": 38, "700 to 1350 nm": 3.0}, "mean_interband_ε2_from_800_to_2500_nm": 22}, "ground_state": {"method": "r²SCAN", "program": "dft", "energy_above_hull_meV_per_atom": 80, "magnetic_order": "none"}, "notes_on_the_results": {"notes": ["The free electrons' plasma energy is 5.73 eV (6.6 across c and 3.4 along c). The plasmon is given for light polarised across c, where the crystal conducts best. That polarisation's ε₁ first rises through zero at 3.16 eV, but with an ε₂ of 3.3 that is too damped to count as a plasmon. With such a loss a zero counts only if its width is under a fifth of its energy, and this one's width is 1.88 eV. The lowest zero that is sharp, or has little loss, is the plasmon at 16.95 eV. By axis, the lowest plasmons are: none under 8 eV (a zero at 3.16 eV is too damped) across c and 1.01 eV along c.", "Up to 8 eV, the mean ε₂ of the transitions between bands has a local peak of 9.5 at 2.2 eV. For light polarised across c, the ε₂ of the transitions between bands is already over 1 at 0.3 eV, the lowest energy that is looked at, so no onset is given. A clear window, in which it stays under 1 just above the plasmon, is looked for only where the plasmon lies under 5 eV.", "At 633 nm, by axis, ε is −10 + 4.0i across c and 15 + 19i along c. Depending on the polarisation, it reflects 82% across c and 48% along c, a contrast of 33 points by the unrounded values.", "Between 0.5 and 5 eV, a small sphere of it in water absorbs with its most prominent peak at 2.72 eV, where its cross-section for each volume is 64 μm² per μm³ and ε is −2.6 + 3.2i for the polarisation that absorbs most. The sphere's plasmon needs ε₁ near −3.5 and a small ε₂.", "From 1.10 eV to 1.83 eV the crystal is hyperbolic: ε₁ is negative for one polarisation and positive for another, and in both larger in size than ε₂. The loss matters least at 1.32 eV, where ε is −33 + 7.3i across c and 11 + 3.0i along c. Its lower end is set by the positive ε₁, and just beyond it ε is 3.1 + 3.4i along c. Its upper end is set by the positive ε₁, and just beyond it ε is 16 + 16i along c."]}, "run_times": {"this_property": ["r²SCAN single point with independent-particle optics (4 atoms, 1,323 k-points, 53 bands, k·p interpolation between the k-points): 24 s on 4 vCPUs (AMD EPYC)."]}}